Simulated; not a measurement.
{"formula": "Cs2SnI6", "space_group": "Fm-3m", "property": "dielectric response", "method": {"name": "r²SCAN perturbation theory for the field, and r²SCAN+rVV10 finite displacements for the vibrations, at 0 K", "program": "dft", "known_error": "In our tests against measurements, in r²SCAN, electronic permittivities were typically 5% off (81 crystals)."}, "notes": ["The values leave out spin–orbit coupling."], "caution": "Some of these results are doubtful; see the notes after them.", "structure": {"cell": {"a": 11.613}, "sites": [["Cs", "8c", 0.25, 0.25, 0.25], ["Sn", "4a", 0, 0, 0], ["I", "24e", 0.2474, 0, 0]], "relaxed_in": "r²SCAN+rVV10", "starting_structure": "a measured one from the Crystallography Open Database"}, "values": {"static_permittivity": null, "electronic_permittivity": null, "ionic_permittivity": null, "refractive_index": null, "principal_refractive_indices": null, "birefringence": null, "reflectance_below_the_gap": null, "electronic_polarisability_Å3_per_formula_unit": null, "static_permittivity_tensor": null, "electronic_permittivity_tensor": null, "born_charges_e": null, "infrared_active_frequencies_cm-1": null, "permittivity_that_each_adds": null, "other_optical_frequencies_cm-1": null, "highest_polar_longitudinal_frequency_cm-1": null}, "ground_state": {"method": "r²SCAN+rVV10", "program": "dft", "energy_above_hull_meV_per_atom": 0, "magnetic_order": "none"}, "notes_on_the_results": {"notes": ["The numbers that follow are only as calculated, and are too unsure to count as results. In r²SCAN+rVV10 the least direct gap is only 0.26 eV, under our limit of 0.3 eV, below which the response to a field may not be converged.", "Electronic permittivity ε∞, with the ions held: 4.65. Well below the gap and above the vibrations, the mean gives a refractive index of 2.156. The least direct gap is only 0.26 eV in r²SCAN+rVV10, whose gaps are usually too narrow, so the electronic permittivity and the figures that grow with it may be too large. In our tests r²SCAN's ε∞ was 7% above measurement in GaAs, but 29% in Cu₂O, whose band edge has d states.", "Born charges in e, as means over directions: Cs +1.35, Sn +3.71, I −1.07 (principal values −1.93, −0.64 and −0.64).", "Static permittivity, with the ions free and the cell held: 7.53. Of the 2.88 that the ions add to the mean permittivity, 1.90 comes from the vibration at 45 cm⁻¹ (kinetic energy 75% Cs and 19% I) and 0.84 from that at 163 cm⁻¹ (70% Sn and 30% I). The polar vibrations' mean frequency, weighted by what each adds and taken over inverse squares, is 54 cm⁻¹.", "Optical vibrations at Γ, without the longitudinal shift, in cm⁻¹: 13 (×3), 39 (×3), 45* (×3), 53 (×3), 77 (×3), 84* (×3), 94 (×2), 129, 163* (×3). Those marked * are infrared-active. The lowest optical vibration's kinetic energy is 100% I, and the highest one's 70% Sn and 30% I. With the field that a long polar wave brings, the highest frequency in any direction is 177 cm⁻¹.", "The lowest frequency is too near zero to tell whether the crystal would distort, since for such a vibration a real one under 20 cm⁻¹ can't be told from an imaginary one.", "The remaining notes are on the crystal's structure and ground state.", "In r²SCAN+rVV10, a gap as narrow as this crystal's is often half the real one, or less."]}, "run_times": {"this_property": ["r²SCAN+rVV10 finite-difference Γ-point phonons with their ground state (9 atoms, 5×5×5 k-mesh): 41 s on 16 vCPUs (Intel Xeon).", "r²SCAN DFPT permittivity and Born charges with their ground state (9 atoms, 5×5×5 k-mesh, further k-points of its own for the field's response): 58 s on 16 vCPUs (AMD EPYC).", "Together these used 26 vCPU-minutes."]}}